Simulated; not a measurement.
{"formula": "Nd4InSbS9", "space_group": "P4_32_12", "property": "relaxed structure and ground state", "method": {"name": "BLYP", "program": "our DFT code", "in_general": "The crystal is relaxed with density functional theory in our DFT code, a plane-wave PAW code, using BLYP, a GGA functional, with spin. DFT starts from a learned potential's guess (PET-MAD or PET-OMat) where that lies near the starting structure, and from the starting structure too where the guess goes far. A few collinear magnetic orders are tried wherever a moment survives, and the relaxation keeps the starting symmetry unless such an order lowers it. All this is at 0 K, for perfectly ordered crystals, without zero-point energy, spin–orbit coupling, a Hubbard U or long-range dispersion forces.", "caveats": ["Holding 4f in the core can leave false steps in formation energy against La and Lu, which keep it in the valence. We haven't measured them in BLYP. A frozen 4f shell overstates the lanthanides' contraction. In our r²SCAN tests against measured cells, insulators' volumes were typically 2% too large with Pr or Nd and 1 to 2% too small with Dy to Tm, against 0.5% too large with Y, La or Lu.", "Our PAW files hold the 4f electrons of Nd in the core, as those of a trivalent ion, so its 4f moments and levels are left out unless a method treats that shell by name."]}, "notes": ["Nd is calculated as trivalent, with its 4f electrons held in the core, so their moment and levels are left out. Its PAW file is pslibrary's, regenerated by Quantum ESPRESSO 7.5's atomic code with an added f projector that was set by agreement with VASP.", "Holding 4f in the core can leave false steps in formation energy against La and Lu, which keep it in the valence. We haven't measured them in BLYP. A frozen 4f shell overstates the lanthanides' contraction. In our r²SCAN tests against measured cells, insulators' volumes were typically 2% too large with Pr or Nd and 1 to 2% too small with Dy to Tm, against 0.5% too large with Y, La or Lu."], "structure": {"cell": {"a": 10.53, "c": 28.63}, "sites": [["Nd", "8b", -0.0049, 0.2358, 0.3012], ["Nd", "8b", 0.0074, 0.3388, 0.4497], ["Nd", "8b", 0.0528, 0.7228, 0.597], ["Nd", "8b", 0.0541, 0.2705, 0.5934], ["In", "8b", 0.0062, 0.7877, 0.4557], ["Sb", "8b", 0.01, 0.1327, 0.8079], ["S", "4a", 0.2021, 0.2021, 0], ["S", "4a", 0.8266, 0.8266, 0], ["S", "8b", -0.0151, 0.5007, 0.7845], ["S", "8b", 0.0071, 0.5942, 0.4037], ["S", "8b", 0.0016, 0.9735, 0.3988], ["S", "8b", 0.0185, 0.1661, 0.7102], ["S", "8b", 0.0219, 0.8128, 0.7002], ["S", "8b", 0.1735, 0.7052, 0.8746], ["S", "8b", 0.1817, 0.2936, 0.3734], ["S", "8b", 0.2033, 0.8138, 0.9877]], "relaxed_in": "BLYP", "starting_structure": "a measured one from the Crystallography Open Database", "before_relaxation": {"space_group": "P4_32_12", "cell": {"a": 10.072, "c": 27.829}, "sites": [["Nd", "8b", 0.0016, 0.233, 0.3007], ["Nd", "8b", 0.0103, 0.3494, 0.4472], ["Nd", "8b", 0.0562, 0.7277, 0.5924], ["Nd", "8b", 0.0597, 0.2756, 0.5883], ["In", "8b", 0.013, 0.7957, 0.4531], ["Sb", "8b", 0.0092, 0.1414, 0.8054], ["S", "4a", 0.193, 0.193, 0], ["S", "4a", 0.8165, 0.8165, 0], ["S", "8b", 0.001, 0.4967, 0.7814], ["S", "8b", 0.0036, 0.6021, 0.401], ["S", "8b", 0.0047, 0.9904, 0.3989], ["S", "8b", 0.0099, 0.1771, 0.7112], ["S", "8b", 0.02, 0.812, 0.7003], ["S", "8b", 0.1766, 0.7015, 0.8736], ["S", "8b", 0.1899, 0.2981, 0.372], ["S", "8b", 0.1975, 0.7934, 0.9943]]}}, "values": {"volume_Å3_per_atom": 26.46, "density_g_per_cm3": 4.61, "formation_energy_eV_per_atom": -1.563, "band_gap_eV": 2.22, "least_direct_gap_eV": 2.24, "magnetic_order_without_4f_moments": "none"}, "measured": ["The calculation began from the structure of COD 4117408 (Zhao et al., Journal of the American Chemical Society, 2012, doi:10.1021/ja2109008)."], "notes_on_the_results": {"notes": ["Relaxed Nd₄InSbS₉: space group P4_32_12, 120 atoms in the primitive cell, 26.46 Å³ per atom, 4.61 g/cm³", "Neighbours: Nd1 has 7 S (6 at 2.82 to 2.96 and 1 at 3.48 Å) [2 more S at 3.87 to 3.93 Å]. Nd2 has 8 S (6 at 2.86 to 3.00 and 2 at 3.88 to 3.94 Å) [1 more S at 4.11 Å]. Nd3 has 8 S (7 at 2.88 to 3.13 and 1 at 3.94 Å). Nd4 has 7 S (6 at 2.85 to 3.13 and 1 at 3.54 Å) [1 more S at 4.16 Å]. In has 4 S at 2.49 to 2.55 Å [InS₄ tetrahedron, angles 104 to 114°]. Sb has 4 S (2 at 2.49 to 2.50 and 2 at 2.82 to 2.84 Å, the nearest two 97° apart) [SbS₄, all to one side, with angles of 82 to 164°]. S1 has 2 In at 2.54 Å (109° apart) and 4 Nd (2 at 3.48 and 2 at 3.94 Å). S2 has 4 Nd (2 at 2.86 and 2 at 3.13 Å). S3 has 4 Nd (1 at 2.82, 2 at 2.88 and 1 at 3.13 Å). S4 has 1 In at 2.52 Å and 3 Nd (1 at 2.94, 1 at 2.95 and 1 at 3.00 Å). S5 has 1 In at 2.55 Å, 1 Sb at 2.84 Å and 2 Nd at 2.96 and 3.05 Å. S6 has 2 Sb at 2.50 and 2.82 Å and 3 Nd (1 at 2.93, 1 at 3.54 and 1 at 3.94 Å). S7 has 1 Sb at 2.49 Å and 3 Nd (1 at 2.94, 1 at 2.96 and 1 at 3.12 Å). S8 and S9 have 4 Nd at 2.82 to 2.92 Å. S10 has 1 In at 2.49 Å and 2 Nd at 2.91 and 2.95 Å. The shortest Nd–Sb distance is 3.89 Å and Sb–Sb 3.94 Å.", "Formation energy: −1.563 eV per atom, from double hcp Nd (space group P6_3/mmc), tetragonal In (space group I4/mmm), rhombohedral Sb (space group R-3m) and orthorhombic S₈ (space group Fddd).", "Magnetism: no moments survive from a start with parallel spins. Nd's 4f moment is left out, since its 4f electrons are held in the core.", "Band gap (BLYP): 2.22 eV, indirect, from Z to M. The least direct gap is 2.24 eV, at M."]}, "run_times": {"this_calculation": ["The learned potential PET-OMat, first guess at the structure, which DFT may not use (120 atoms): 18 s on 4 vCPUs (Intel Xeon).", "Our DFT code, BLYP single point, 2 runs (120 atoms): 4.3 min (16 k-points) and 20 min (9 k-points, spin-polarised) on 16 vCPUs.", "Our DFT code, BLYP relaxation (120 atoms, 9 k-points, 10 steps): 18 min on 16 vCPUs (AMD EPYC).", "Our DFT code, BLYP single point with band energies, 3 runs (120 atoms, 9 k-points): from 9.6 min (bands at 6 k-points) to 27 min (bands at 19 k-points) on 16 vCPUs (Intel Xeon), summing to 53 min.", "Together these used 26 vCPU-hours."]}}